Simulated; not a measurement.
{"formula": "Cs2KVI6", "space_group": "C2/m", "property": "effective masses", "method": {"name": "r²SCAN+U+rVV10 without spin–orbit coupling or phonons, as the bare bands' conductivity masses, averaged over each edge's carriers at 300 K", "program": "The DFT code and BoltzTraP2 26.3.1"}, "notes": ["A carrier's mass is the harmonic mean over directions.", "The distance to the next band is the least at one k-point, among the states within 0.1 eV of the edge.", "A density-of-states mass is that of one band with both spins which would hold as many carriers.", "Spin–orbit coupling on its heavy atoms can change the masses markedly.", "The moments are held in their order, which a real crystal may have lost at 300 K. Another order, even of nearly the same energy, can halve or double a heavy mass.", "These masses can depend strongly on the U, and with the same U two codes differed by a quarter in one of our tests. Real carriers in such a crystal may hop as small polarons, which are left out.", "Coordinates of k are in the reciprocal axes of the conventional cell.", "The remaining notes are on the crystal's structure and ground state.", "In our tests on five chlorides and bromides, the gap in r²SCAN with a U was up to 1.5 eV too narrow.", "With spin–orbit coupling a gap in r²SCAN+U+rVV10 is usually too narrow, so it needn't be nearer the real one than the gap without.", "r²SCAN+U+rVV10 can choose the wrong magnetic order, or give one to a crystal that really has none.", "With a U, an order of the d orbitals can distort a crystal far more than it really does."], "caution": "Some of these results are doubtful; see the notes after them.", "structure": {"cell": {"a": 14.52, "b": 8.322, "c": 8.79, "beta": 124.53}, "sites": [["Cs", "4i", 0.2464, 0, 0.7476], ["K", "2a", 0, 0, 0], ["V", "2d", 0, 0.5, 0.5], ["I", "4i", 0.2742, 0, 0.2111], ["I", "8j", 0.0376, 0.2641, 0.3168]], "relaxed_in": "r²SCAN+U+rVV10 (U = 1 eV on V)", "starting_structure": "a calculated one from the Alexandria database"}, "values": {"electron_mass_mₑ": 8.5, "electron_masses_by_direction_mₑ": {"along b": 4.8, "at 11° from a": 9.2, "at 11° from the normal to the ab plane": 28}, "electron_density_of_states_mass_mₑ": 3.6, "effective_density_of_conduction_states_at_300_K_per_cm3": 1.7e+20, "conduction_bottom_at": "Γ", "distance_to_the_next_conduction_band_of_its_spin_eV": 0.94, "distance_to_the_conduction_bottom_of_the_other_spin_eV": 1.26, "hole_mass_mₑ": 1.7, "hole_masses_by_direction_mₑ": {"along b": 0.79, "along c": 2.0, "normal to the bc plane": 39}, "hole_density_of_states_mass_mₑ": 3.5, "effective_density_of_valence_states_at_300_K_per_cm3": 1.7e+20, "valence_top_at": "zone-boundary point k = (1, 0, 0)", "distance_to_the_next_valence_band_of_its_spin_eV": 0.04, "distance_to_the_valence_top_of_the_other_spin_eV": 0.0}, "ground_state": {"method": "r²SCAN+U+rVV10", "program": "dft", "energy_above_hull_meV_per_atom": 41, "magnetic_order": "ferromagnetic", "kind_of_order_is_decided_in_this_method": false}, "notes_on_the_results": {"notes": ["The valence band comes within 0.02 eV of its top at Γ too.", "The gap of these bands, 1.05 eV, is well under HSE06's, 1.95, but HSE06 can overstate the gaps of such compounds, so either may be the nearer.", "The remaining notes are on the crystal's structure and ground state.", "The crystal's relaxation moved far from the starting structure.", "The crystal's relaxation began in space group Fm-3m with 10 atoms in the primitive cell, and didn't keep that symmetry.", "The magnetic order is undecided, since the lowest states are too close to rank with confidence. The spins lie 8.3 Å or more apart and hardly couple, so they would be paramagnetic at all but the lowest temperatures."], "on_the_method": {"known_error": "We have no test on magnets or on bands as narrow as its electrons', whose masses depend strongly on the functional and the U, and whose real carriers often hop as small polarons."}}, "run_times": {"this_property": ["r²SCAN+U+rVV10 single point with band energies, 5 runs (10 atoms, 120 k-points, spin-polarised): from 13 s (bands at 39 k-points) to 2.0 min (bands at 320 k-points) on 16 vCPUs, summing to 5.5 min.", "BoltzTraP2, band interpolation and Boltzmann transport (10 atoms, 13 bands, 542 irreducible k-points): 7 s on 4 vCPUs (AMD EPYC).", "Together these used 88 vCPU-minutes."]}}